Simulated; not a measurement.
{"formula": "Hg2SO4", "space_group": "P2/c", "property": "relaxed structure and ground state", "method": {"name": "AM05", "program": "VASP 6.6.1", "in_general": "The crystal is relaxed with density functional theory in VASP, a plane-wave PAW code, using AM05, a GGA functional, with spin. DFT starts from a learned potential's guess (PET-MAD or PET-OMat) where that lies near the starting structure, and from the starting structure too where the guess goes far. A few collinear magnetic orders are tried wherever a moment survives, and the relaxation keeps the starting symmetry unless such an order lowers it. All this is at 0 K, for perfectly ordered crystals, without zero-point energy, spin–orbit coupling, a Hubbard U or long-range dispersion forces. VASP gives the energies, forces and stresses, and our own optimiser moves the atoms and the cell, with the stress corrected for the finite cutoff."}, "values": {"volume_Å3_per_atom": 17.78, "density_g_per_cm3": 6.64, "band_gap_eV": 2.4, "least_direct_gap_eV": 2.94, "magnetic_order": "none"}, "structure": {"cell": {"a": 6.221, "b": 4.662, "c": 8.59, "beta": 92.61}, "sites": [["Hg", "4g", 0.3112, 0.0763, 0.0299], ["S", "2e", 0, 0.4259, 0.25], ["O", "4g", 0.0081, 0.2293, 0.1076], ["O", "4g", 0.1996, 0.4088, 0.7657]], "relaxed_in": "AM05", "starting_structure": "a measured one from the Crystallography Open Database", "before_relaxation": {"space_group": "P2/c", "cell": {"a": 6.277, "b": 4.429, "c": 8.36, "beta": 91.7}, "sites": [["Hg", "4g", 0.3068, 0.0529, 0.0203], ["S", "2e", 0, 0.4326, 0.25], ["O", "4g", 0.0038, 0.228, 0.1058], ["O", "4g", 0.1943, 0.3901, 0.7586]]}}, "measured": ["Measured at 295 K: a = 6.277 Å, b = 4.429 Å, c = 8.360 Å and β = 91.70° (Weil, Acta Crystallographica E, 2014; COD 2239823). The relaxed volume is 7.1% larger. In the measured cell, the relaxed fractional coordinates put every atom within 0.14 Å of its measured place."], "notes_on_the_results": {"notes": ["Relaxed Hg₂SO₄: space group P2/c, 14 atoms in the primitive cell, 17.78 Å³ per atom, 6.64 g/cm³", "Neighbours: Hg has 3 O (1 at 2.15, 1 at 2.68 and 1 at 2.81 Å) and 1 Hg at 2.53 Å [HgO₃, with angles of 71, 78 and 83°; 1 more O at 3.13 Å]. S has 4 O (2 at 1.46 and 2 at 1.53 Å). O1 has 1 S at 1.53 Å and 2 Hg at 2.15 and 2.68 Å. O2 has 1 S at 1.46 Å and 1 Hg at 2.81 Å (S–O–Hg 123°).", "The strongest bonds, judged by their lengths, form chains, and the shortest contact between those is Hg–O at 2.68 Å.", "Elemental S couldn't be calculated in AM05, so there is no formation energy.", "Elemental O couldn't be calculated in AM05, so there is no formation energy.", "Magnetism: no moments survive from a start with parallel spins.", "Band gap (AM05): 2.40 eV, indirect, from the zone-boundary point k = (0.5, 0.5, 0) to the zone-boundary point k = (0.5, 0, 0). The least direct gap is 2.94 eV, at the zone-boundary point k = (0.5, 0, 0). Here k is in the reciprocal axes of the conventional cell."]}, "run_times": {"this_calculation": ["VASP, AM05 single point (14 atoms, 24 k-points, spin-polarised, light settings): 9.8 min on 16 vCPUs (AMD EPYC).", "The learned potential PET-OMat, finite-difference Hessian to precondition DFT's relaxation, 2 runs (14 atoms): 10 s each on 4 vCPUs (AMD EPYC).", "VASP, AM05 relaxation, 2 runs (14 atoms): 3.8 min (24 k-points, 7 steps) and 4.9 min (80 k-points, 3 steps) on 16 vCPUs (AMD EPYC).", "VASP, AM05 single point with band energies (14 atoms, 36 k-points, bands at 112 k-points): 4.0 min on 16 vCPUs (AMD EPYC).", "Together these used 6.0 vCPU-hours."]}}